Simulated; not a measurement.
{"formula": "K4SbBr", "space_group": "C2/c", "property": "electric field gradients and quadrupole couplings", "method": {"name": "r²SCAN+rVV10", "program": "dft", "known_error": "In our tests on 74 crystals, 83 quadrupole couplings of various elements lay typically 10% from the measured ones, and within 25% four times in five, though small ones can be far off."}, "notes": ["The gradients are for atoms at rest. Vzz is the tensor's principal value of largest size. A coupling is the size of eQVzz/h, for the isotope's tabulated quadrupole moment Q (Stone, IAEA, INDC(NDS)-0833, 2021). A site's number counts its element's sites in the structure's order.", "Spin–orbit coupling is left out, which can move the gradients at and beside Sb. In our tests it moved some heavy elements' by next to nothing, and Bi's in Bi₂Se₃ by over half."], "caution": "Some of these results are doubtful; see the notes after them.", "values": {"sites": {"K1": {"Vzz_1e21_V_per_m2": 3.3, "asymmetry": 0.78, "isotope": "39K", "quadrupole_coupling_size_MHz": 4.82, "highest_NQR_line_MHz": 2.64}, "K2": {"Vzz_1e21_V_per_m2": 2.0, "asymmetry": 0.98, "isotope": "39K", "quadrupole_coupling_size_MHz": 2.91, "highest_NQR_line_MHz": 1.67}, "Sb": {"Vzz_1e21_V_per_m2": 6.45, "asymmetry": 0.25, "isotope": "121Sb", "quadrupole_coupling_size_MHz": 84.7, "highest_NQR_line_MHz": 25.1}, "Br": {"Vzz_1e21_V_per_m2": -0.47, "asymmetry": 0.25, "Vzz_axis": "along a", "isotope": "79Br", "quadrupole_coupling_size_MHz": 3.5, "highest_NQR_line_MHz": 1.77}}}, "structure": {"cell": {"a": 10.709, "b": 16.76, "c": 7.881, "beta": 128.2}, "sites": [["K", "8f", 0.1491, 0.2104, 0.1186], ["K", "8f", 0.2207, 0.475, 0.2399], ["Sb", "4e", 0, 0.6317, 0.25], ["Br", "4e", 0, 0.076, 0.25]], "relaxed_in": "r²SCAN+rVV10", "starting_structure": "a calculated one from the Alexandria database"}, "ground_state": {"method": "r²SCAN+rVV10", "program": "dft", "energy_above_hull_meV_per_atom": 68, "magnetic_order": "none"}, "notes_on_the_results": {"notes": ["By Löwdin's projections, Br's p orbital along the axis of Vzz holds 1.93 electrons, and the two across it 1.93 each on average. These counts move charge from anions to cations, so they compare only between sites with like neighbours, and to about 0.03 electron. In our tests an imbalance of under 0.2 electron followed the gradient poorly.", "Where the asymmetry is near 1, Vzz's sign and axis say little.", "The remaining notes are on the crystal's structure and ground state.", "In r²SCAN+rVV10, a gap as narrow as this crystal's is often half the real one, or less."]}, "run_times": {"this_property": ["r²SCAN+rVV10 single point with electric field gradients (12 atoms, 75 k-points): 13 s on 16 vCPUs (Intel Xeon).", "r²SCAN+rVV10 single point (12 atoms, 75 k-points): 13 s on 16 vCPUs (Intel Xeon).", "Together these used 6.9 vCPU-minutes."]}}